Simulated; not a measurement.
{"formula": "Li8TaO6", "space_group": "P-1", "property": "surface energy and band edges", "of": {"face": "(0 0 1)", "termination": "half a plane of Ta, with Li at 0.13 Å beneath it as cut"}, "method": {"name": "r²SCAN on a slab", "program": "dft"}, "notes": ["The cut leaves half of one plane on each side, and a face that ends in a whole plane can have very different values.", "The slab is bare and stoichiometric. A learned potential (PET-OMat) chose its cut and starting positions, from which r²SCAN relaxed it.", "The values leave out spin–orbit coupling.", "The remaining notes are on the crystal's structure and ground state.", "The magnetic orders were compared without spin–orbit coupling, which is strong on Ta, and can change which is lowest.", "r²SCAN can choose the wrong magnetic order, or give one to a crystal that really has none."], "caution": "Some of these results are doubtful; see the notes after them.", "structure": {"cell": {"a": 5.33, "b": 5.446, "c": 5.932, "alpha": 91.01, "beta": 116.07, "gamma": 118.96}, "sites": [["Li", "2i", 0.1293, 0.2355, 0.636], ["Li", "2i", 0.2625, 0.4973, 0.3674], ["Li", "2i", 0.3009, 0.6301, 0.9745], ["Li", "2i", 0.4126, 0.8986, 0.6481], ["Ta", "1a", 0, 0, 0], ["O", "2i", 0.1291, 0.9052, 0.7542], ["O", "2i", 0.1541, 0.7629, 0.2442], ["O", "2i", 0.4783, 0.3917, 0.2388]], "relaxed_in": "r²SCAN", "starting_structure": "a calculated one from the Open Quantum Materials Database", "slab": {"atoms": 90, "thickness_A": 15.3, "surface_cell": {"a": 5.33, "b": 9.53, "gamma": 89.7}}}, "values": {"surface_energy_J_per_m2": null, "ionisation_energy_eV": null, "electron_affinity_eV": null}, "ground_state": {"method": "r²SCAN", "program": "dft", "energy_above_hull_meV_per_atom": 91, "magnetic_order": "antiferromagnetic"}, "notes_on_the_results": {"notes": ["Those differ slightly, which adds to the error of any difference between the runs, and can by itself fail a check.", "More than 3.5 Å below the face, neighbouring atoms move 0.5 Å against each other as the slab relaxes, so it may no longer be a piece of this crystal. So its figures are unreliable, and none is given as a value.", "The cut breaks 15.7 Li–O (2.24 to 2.30 Å) and 11.8 Ta–O (2.02 to 2.12 Å) bonds per nm², besides 7.9 Li–O (2.52 Å) contacts, for the two new faces together.", "The remaining notes are on the crystal's structure and ground state.", "The crystal's relaxation began in space group R-3 with 15 atoms in the primitive cell, and didn't keep that symmetry.", "Without a U, the gap in r²SCAN of a compound with moments on an open d shell can be several times too narrow."], "on_the_method": {"known_error": "None applies, since it gives no value."}}, "run_times": {"this_property": ["The learned potential PET-OMat, first guess at the structure, which DFT may not use (30 atoms): 20 s on 4 vCPUs (AMD EPYC).", "The learned potential PET-OMat, screening and relaxations of candidate slabs, 4 runs: from 2.4 min (at most 96 atoms, 1 face) to 18 min (at most 200 atoms, 10 faces) on 16 vCPUs, summing to 30 min.", "r²SCAN relaxation in a fixed cell, 8 runs (spin-polarised, cell with vacuum): from 88 s (90 atoms, 12 k-points, 7 steps) to 22 min (150 atoms, 21 k-points, 17 steps) on 16 vCPUs, summing to 52 min.", "r²SCAN relaxation in a fixed cell, 2 runs (90 atoms, spin-polarised, cell with vacuum): 8 s (10 k-points, 8 steps) and 8 s (21 k-points, 2 steps) on one H100 GPU.", "r²SCAN single point, 6 runs (spin-polarised, cell with vacuum): from 28 s (90 atoms, 8 k-points) to 6.6 min (150 atoms, 50 k-points) on 16 vCPUs (AMD EPYC), summing to 17 min.", "r²SCAN single point (30 atoms, 126 k-points, spin-polarised): 63 s on 4 vCPUs (Intel Xeon Platinum 8488C).", "r²SCAN single point, 4 runs (30 atoms): from 4 s (850 k-points) to 5 s (935 k-points, spin-polarised) on one H100 GPU, summing to 19 s.", "r²SCAN single point (150 atoms, 55 k-points, spin-polarised, cell with vacuum): 16 min on 32 vCPUs (AMD EPYC).", "HSE06 single point with band energies (30 atoms, 30 k-points, bands at 1 k-point, spin-polarised): 20 s on 16 vCPUs (AMD EPYC).", "r²SCAN single point with band energies, 2 runs (30 atoms, bands at 1 k-point, spin-polarised): 7 s (30 k-points) and 14 s (80 k-points) on 16 vCPUs (Intel Xeon).", "HSE06 single point, 2 runs (90 atoms, 8 k-points, spin-polarised, cell with vacuum): 4.9 to 16 min each on 16 vCPUs.", "Together these used 41 vCPU-hours and 35 s of an H100.", "These runs were for 3 cuts of its faces together."]}}